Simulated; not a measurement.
{"formula": "CoSBr", "space_group": "Pmmn", "property": "relaxed structure and formation energy", "method": {"name": "r²SCAN+rVV10", "program": "dft", "known_error": "On layered crystals in our tests, it missed measured formation enthalpies by 0.08 eV per atom and volumes by 1.9% on average. Its competing phases and elements may have used any of our builds. Put on one zero, their energies agreed within 0.13 meV per atom in nine of ten, but about one magnetic run in fifty ended in another state."}, "notes": ["A learned potential took the relaxation's first steps, and DFT finished it. No distortion of lower symmetry was looked for, except any that an order of spins or orbitals brings, so the crystal may be unstable against one.", "The hull is built from a list of measured and predicted phases of these elements, in the same method. Most of those were relaxed by a learned potential and then loosely by DFT, which in a few left the potential's cell as it was.", "In our tests the cohesive energies of 22 transition metals missed by 0.4 eV per atom on average, and a compound carries its elements' errors in proportion.", "Our list of phases has no other structure of this formula, so none was compared."], "caution": "Some of these results are doubtful; see the notes after them.", "structure": {"origin_choice": 2, "cell": {"a": 3.374, "b": 4.405, "c": 7.898}, "sites": [["Co", "2a", 0.25, 0.25, 0.1227], ["S", "2b", 0.25, 0.75, 0.0612], ["Br", "2b", 0.25, 0.75, 0.6612]], "relaxed_in": "r²SCAN+rVV10", "before_relaxation": {"source": "a calculated one, made by putting other elements into a structure from the Materials Project or the Crystallography Open Database and relaxing it with the learned potential PET-OMat", "space_group": "Pmmn", "origin_choice": 2, "cell": {"a": 3.409, "b": 4.424, "c": 8.87}, "sites": [["Co", "2a", 0.25, 0.25, 0.1114], ["S", "2b", 0.25, 0.75, 0.0502], ["Br", "2b", 0.25, 0.75, 0.6939]]}}, "values": {"formation_energy_eV_per_atom": -0.502, "energy_above_hull_meV_per_atom": 63, "cohesive_energy_eV_per_atom": 3.69, "band_gap_eV": 0.14, "gap_is_direct": false, "least_direct_gap_eV": 0.2, "density_g_per_cm3": 4.84, "volume_Å3_per_atom": 19.56, "magnetic_order": "none", "dimensions_of_bonding": 2, "is_polar": false, "nearest_neighbours_Å": {"Co–S": 2.23, "Co–Br": 2.4}, "neighbours": {"Co": "4 S (2 at 2.23 and 2 at 2.26 Å) and 2 Br at 2.40 Å [CoS₄Br₂ octahedron, angles 82 to 99°]", "S": "4 Co (2 at 2.23 and 2 at 2.26 Å)", "Br": "2 Co at 2.40 Å (89° apart)"}, "shortest_distances_of_other_pairs_Å": {"Co–Co": 3.37}, "lowest_mixture_of_other_formulas": [{"formula": "CoBr2", "space_group": "P-3m1", "share_of_atoms": 0.5, "formation_energy_eV_per_atom": -0.627, "structure_is_from": "the Materials Project"}, {"formula": "CoS2", "space_group": "Pa-3", "share_of_atoms": 0.5, "formation_energy_eV_per_atom": -0.504, "structure_is_from": "the Materials Project"}], "energy_above_that_mixture_meV_per_atom": 63}, "notes_on_the_results": {"notes": ["With a gap as narrow as this crystal's, r²SCAN+rVV10 can put the wrong valley lowest, as it does in Ge.", "Through its 4 S and 2 Br, Co shares edges with 6 Co, and corners with 2 Co (Co–S–Co 155°).", "The strongest bonds, judged by their lengths, form layers, and the shortest contact between those is Br–Br at 3.77 Å.", "The formation energy is relative to ferromagnetic fcc Co (lower in r²SCAN+rVV10 than its usual form), orthorhombic S₈ and solid Br₂.", "No lower state came from starting with parallel or opposed spins.", "The band gap is indirect, from Γ to the zone-boundary point k = (0, 0, 0.5). The least direct gap lies at the zone-boundary point k = (0, 0, 0.5). Here k is in the reciprocal axes of the conventional cell.", "In r²SCAN+rVV10, a gap as narrow as this crystal's is often half the real one, or less."]}, "run_times": {"relaxation_and_ground_state": ["r²SCAN+rVV10 single point, 8 runs (6 atoms): from 4 s (168 k-points, light settings) to 31 s (384 k-points, spin-polarised, light settings) on 4 vCPUs, summing to 1.8 min.", "r²SCAN+rVV10 single point, 3 runs (12 atoms, spin-polarised, light settings): from 9 s to 13 s (both of those: 168 k-points) on 16 vCPUs, summing to 35 s.", "r²SCAN+rVV10 relaxation, 2 runs (6 atoms): 6 s (168 k-points, 4 steps) and 10 s (140 k-points, 8 steps) on 4 vCPUs (AMD EPYC).", "r²SCAN+rVV10 relaxation (6 atoms, 336 k-points, 5 steps): 14 s on 16 vCPUs (Intel Xeon).", "r²SCAN+rVV10 single point with band energies (6 atoms, 210 k-points, bands at 197 k-points): 5 s on 16 vCPUs (AMD EPYC).", "r²SCAN+rVV10 single point with band energies (6 atoms, 210 k-points, bands at 16 k-points): 5 s on 4 vCPUs (AMD EPYC).", "Together these used 23 vCPU-minutes."]}}